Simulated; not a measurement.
{"formula": "MnNbS5", "space_group": "P2_1/m", "property": "surface energy and work function", "of": {"face": "(2 0 1)", "termination": "half a plane of S, with 2 S at 0.76 Å, half a plane of S at 1.01 Å and S at 1.48 Å beneath it as cut"}, "method": {"name": "r²SCAN+rVV10 on a slab", "program": "dft", "known_error": "In our r²SCAN tests on four faces of Fe and Ni, work functions were 0.25 to 1.0 eV too low, and Fe's mean surface energy matched measurement; other magnets' are untested."}, "notes": ["The slab was started in the crystal's magnetic order, and no other was tried at the face.", "The surface stress is rough: in our test on one face of a metal, it went from 0.8 to 1.9 N/m with the mesh and the thickness.", "Layers, chains or molecules can stay where the learned potential left them, with forces under the limit, so the outer atoms' moves are unsure.", "The moments are sizes, for each element's outermost atoms, however deep those lie. Each is within a sphere whose radius is about 0.4 of its atom's shortest bond, so a change in that bond at the face changes the value by that alone.", "The cut isn't flat, but goes round some atoms.", "The cut breaks 2.4 Nb–S (2.60 Å) bonds per nm², for the two new faces together.", "The slab is bare and stoichiometric. A learned potential (PET-OMat) chose its cut and starting positions, from which r²SCAN+rVV10 relaxed it. A reconstruction may have been missed, and no other thickness was tried.", "The remaining notes are on the crystal's structure and ground state.", "Without a U, r²SCAN+rVV10 can turn an insulating sulfide or selenide with moments into a metal, as r²SCAN did GaV₄S₈ in our tests, though most such metals had no gap in HSE06 either.", "r²SCAN+rVV10 can give a metal moments that are too large, or that the real one lacks, and can choose the wrong order."], "caution": "The crystal's structure or ground state is in some doubt; see the notes after the results.", "values": {"surface_energy_J_per_m2": 0.29, "work_function_eV": 4.98, "tensile_surface_stress_averaged_over_directions_N_per_m": 0.3, "outer_atoms_move_out_from_slab_middle_A": {"S": 0.05}, "moment_within_spheres_of_topmost_atoms_μB": {"Mn": 3.01}, "their_moment_within_spheres_in_the_crystal_μB": {"Mn": 3.2}}, "structure": {"cell": {"a": 8.806, "b": 3.365, "c": 9.985, "beta": 114.89}, "sites": [["Mn", "2e", 0.0673, 0.25, 0.3923], ["Nb", "2e", 0.7765, 0.25, 0.8642], ["S", "2e", 0.0118, 0.25, 0.131], ["S", "2e", 0.1325, 0.25, 0.6487], ["S", "2e", 0.3408, 0.25, 1.0154], ["S", "2e", 0.4598, 0.25, 0.2414], ["S", "2e", 0.7369, 0.25, 0.5918]], "relaxed_in": "r²SCAN+rVV10", "starting_structure": "a guess, made by putting other elements into a structure that a learned potential had relaxed, and scaling its cell", "slab": {"atoms": 112, "thickness_A": 12.8, "surface_cell": {"a": 6.73, "b": 24.99, "gamma": 90.3}}}, "ground_state": {"method": "r²SCAN+rVV10", "program": "dft", "energy_above_hull_meV_per_atom": 5, "magnetic_order": "antiferromagnetic"}, "notes_on_the_results": {"notes": ["The remaining notes are on the crystal's structure and ground state.", "A non-collinear magnetic order, of which none was calculated, is likely to be lower.", "In its magnetic order, a distortion strains the crystal by up to 0.3% and shifts atoms by up to 0.03 Å, which is averaged out in the structure that is given."]}, "run_times": {"this_property": ["The learned potential PET-OMat, first guess at the structure, which DFT may not use (28 atoms): 17 s on 4 vCPUs (AMD EPYC).", "The learned potential PET-OMat, screening and relaxations of candidate slabs, 5 runs: from 7 s (at most 96 atoms) to 9.0 min (at most 168 atoms, 7 faces) on 16 vCPUs, summing to 18 min.", "r²SCAN+rVV10 relaxation in a fixed cell, 3 runs (spin-polarised, cell with vacuum): from 2.2 min (56 atoms, 24 k-points, 9 steps) to 10 min (112 atoms, 12 k-points, 8 steps) on 16 vCPUs, summing to 17 min.", "r²SCAN+rVV10 single point, 6 runs (spin-polarised): from 2.6 min (28 atoms, 486 k-points) to 13 min (112 atoms, 27 k-points, cell with vacuum) on 16 vCPUs, summing to 35 min.", "Together these used 19 vCPU-hours.", "These runs were for 3 cuts of its faces together."]}}